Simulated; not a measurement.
{"title": "A matched pair for the selective deposition of Co: CoCp(CO)₂, with Hacac as the inhibitor, on Cu(111) and on SiOCH", "precursor": "CoCp(CO)₂ [dicarbonyl(cyclopentadienyl)cobalt]", "inhibitor": "Hacac [acetylacetone (enol)]", "co-reactant": "H₂ [hydrogen]", "series": ["Selective deposition: each precursor, after Hacac [acetylacetone (enol)], on two surfaces. The first is bare Cu(111), and the second is methylated amorphous SiO₂ (a model of SiOCH), with 2.8 Si–CH₃ and 1.4 OH per nm²", "Selective deposition: CoCp(CO)₂ [dicarbonyl(cyclopentadienyl)cobalt], after each inhibitor, on two surfaces. The first is bare Cu(111), and the second is methylated amorphous SiO₂ (a model of SiOCH), with 2.8 Si–CH₃ and 1.4 OH per nm²"], "method": "Plane-wave PAW DFT, on periodic slabs. Learned potentials quenched any glass and proposed the poses and paths, and r²SCAN+rVV10 refined the lowest, so it gives the structures, bond lengths and charges. The other functionals' energies are single points on those structures, with hybrids only where the slab has a gap. A lower pose or path may exist, and only a few sorts of first reaction were searched. On a layer those were up to three sorts at what is left of the surface, and one attack on the inhibitor.", "known_errors": "Such calculations failed our test of whether they predict a measured selectivity. A kinetic rule, which we fixed beforehand, turned their energies into a call of growth on one surface, on the other, or with no selectivity. It was right for 22 of 50 published cases (44%), where always saying “no selectivity” is right for 25. Of the 25 selective cases it got 6 and had 3 backwards, and it called 9 of the other 25 selective. Where all the functionals agreed it was right for 19 of 38. On 24 further cases it got 11, as does that same guess. This tests the slabs, the energies and that rule together, and says nothing of any one energy's accuracy. The simpler comparisons of rates that are given here weren't tested themselves, and neither they nor the methods' agreement should be read as a forecast of whether or where a film grows. Each surface is one small, ideal patch, which is taken to stay as it is. A rate is that of the most reactive site that was found, however scarce, so a face with few such sites can seem as reactive as one with many. Steps, grain boundaries, dirt, later reactions, the precursor's decomposition in the gas and the growth of nuclei are left out, so a ratio of first steps' rates isn't a film's selectivity. This method's transition states missed our check against measurements: r²SCAN+rVV10 put 18 of 19, mostly of small molecules on silicon and metals, lower against the gas than experiments do, and was off by 0.38 eV on average (76% of their mean size, or 3.7 decades in a rate at 250 °C), and rev-vdW-DF2 by 0.30 eV (59%). A second check judged r²SCAN+rVV10's mean errors by pass marks that we fixed beforehand. Its measurements are mostly of small molecules, and its desorptions mostly of weakly bound ones, near 200 K. The 55 free-energy barriers to desorption from metals were 22% off, mostly too high, which passes, but is no better than guessing one value for all (rev-vdW-DF2 was 30% off, mostly too low, and misses). Without Au and Ag r²SCAN+rVV10's error is 32%, which would miss. The 31 on bare oxides and graphite were 18% off, which passes (rev-vdW-DF2 was 29% off, and misses). The 20 prefactors of desorption were 1.5 decades off, mostly too high, which only just passes, but is no better than guessing one value for all. The 16 free-energy barriers to a first reaction on metals were 26% off, mostly too low, which misses (rev-vdW-DF2 was 26% off, mostly too low, and misses). The 14 free-energy barriers to a layer's decomposition on metals were 51% off, mostly too high, which misses, and is no better than guessing one value for all (rev-vdW-DF2 was 50% off, and misses). The worst was four times too high, in a perfect layer that left its fragments no free site, and 3 more layers gave no value. The 10 chances that a precursor reacts at a collision were 4.2 decades off, too high in 8, which misses, and is no better than guessing one value for all (rev-vdW-DF2 was 4.0 decades off, too high in 8, and misses). About half of those references are our estimates from the dose that saturates a face, whereas the calculation is for its best site. The 12 chances that H₂ or CH₄ reacts at a collision with a metal were 1.6 decades off, too high in 12, which passes (rev-vdW-DF2 was 1.0 decades off, too high in 10, and passes). The 43 full layers' densities were 27% off, which misses. On metals the outcome was right for 42 of 43 molecules that react on heating, and 18 of 27 that leave whole, which misses. Another 5 of its slowest cases hadn't ended. No rate was checked for a precursor of Mo, Ru or Hf, on a native oxide, or for any precursor on a layer. The SiOCH slab may not be in its lowest form. ", "definitions": "Energies are electronic ones, in eV, with no zero-point term. A binding energy, a top and a reaction energy count from the surface and the molecule apart, and are negative where they lie lower. A reaction's top is its highest saddle, or what stands in for one, and its products may lie higher still. Its barrier is that top above the whole molecule's bound state, as it's given. No barrier was searched between that state and the gas or a path's start, so the desorption barrier is taken as the binding's size. A reaction's values are those of the site where its path was followed, and its product may lie lower at another. A table of the fastest reaction's rates takes each method's own fastest at each temperature. But on a layer each reaction's way in from the gas was followed too, and gives the top where it's the harder step. A layer's loss counts from the intact layer, with any co-reactant apart. It's that of one of the better-held molecules, so a weaker one may go sooner, and the last ones later. A method that has no value for it is given r²SCAN+rVV10's in the fates. Those and the uptakes are a freshly dosed layer's, before any co-reactant. A star marks what is bound to the surface, and ·H a molecule or ligand that has taken up a hydrogen.", "rates": {"about": "Rates are by transition-state theory, from each named method's energies on r²SCAN+rVV10's structures, with a value for each temperature. The spread is the range of the methods' logarithms. rev-vdW-DF2 and optB88-vdW are close kin, so their agreement shows little. Gases are ideal, with their translation, rigid rotation, symmetry number and spin. Calculated vibrations are r²SCAN+rVV10's harmonic ones, of the whole molecule and of the surface's light atoms that it engages. A small imaginary one counts as real, and any under 50 cm⁻¹ is raised to that. Estimated vibrations come from a rule of ours, which turns a gas's rigid motions into soft vibrations and is fitted to calculated ones, so their prefactors are only typical ones. On 919 calculated states, most of them outside that fit, it misses the free energy's thermal part by 12% on average (about 13-fold in a rate at 280 °C), and by far more with bulky ligands, so it's shifted to match a like calculated state where there is one. For a bulky precursor that is bonded or reacting on an insulator's layer, that shift instead comes from fits of ours to how tightly its structure is held, made on about 4,000 calculated states. With each face left out in turn, they miss those states' thermal part by 5% on average (about threefold in a rate at 250 °C). They're less sure in the most crowded states, and at a top that is no saddle. On a conductor's layer the same fits are used, and are less sure, since they were made on insulators. They're corrected there by half of their mean miss on the clean face, for that precursor or else for others. Every site is taken to cover 0.2 nm², to match the calculated one, to ignore its neighbours and to trap each molecule that strikes it while it's empty. Desorption follows from that by detailed balance. “At once” marks a constant over kT/h, about 10¹³ s⁻¹, where this theory fails and no spread is given. A reaction's rate is how fast an unreacted site is converted for good, if that were its only reaction. A product can fall back until its by-product leaves, or until a further step uses it up, which is assumed to take a second. Only the time that a site spends unreacted is counted, so a rate can exceed that step's. A layer's group that leaves as a molecule counts as lost only once it's in the gas. An H atom that splits off an arriving molecule on a metal is assumed not to return. The rate includes the wait for a molecule, so it can't exceed the collisions, and methods that all reach that limit may still differ on the barrier. Tunnelling, other conformers and a weakly bound molecule's free gliding are left out, so the spread isn't the whole error. These are single steps on an ideal face, and not rates of growth.", "celsius": [150, 250, 350], "pressures_Pa": {"precursor": 10, "inhibitor": 100, "co-reactant": 100}}, "surfaces": {"Cu(111)": {"is": "bare Cu(111)", "work_function_eV": {"r²SCAN+rVV10": 4.93}}, "SiOCH": {"is": "methylated amorphous SiO₂ (a model of SiOCH), with 2.8 Si–CH₃ and 1.4 OH per nm²", "note": "This is one patch of 1.5 nm² of one glass, whose sites differ from each other and from other patches'. It has strained small rings, and hollows about 5 Å deep. Its methyls are all on top, where a real low-k film also has them inside, and often pores.", "slab's_band_edges_from_the_vacuum_eV": {"r²SCAN+rVV10": {"highest_filled": -7.73, "lowest_empty": -1.43}, "HSE06-D3(BJ)": {"highest_filled": -8.57, "lowest_empty": -1.24}}}}, "precursor_on_the_clean_surfaces": {"SiOCH": {"cell": "1.45 nm², 109 atoms before the gas, 1×1 k-points and 540 eV", "whole_molecule": {"held_by": "no bond or hydrogen bond, going by distances", "shortest_distances_Å": {"its C to the face's H": 2.5}, "bader_charge_of_the_bound_molecule_e": 0.03, "binding_energy_eV": {"r²SCAN+rVV10": -0.75, "rev-vdW-DF2": -0.63, "optB88-vdW": -0.94, "HSE06-D3(BJ)": -0.82, "ωB97M-V": -0.81, "spread": "0.31 eV (41%)"}, "vibrations": "calculated", "desorption": {"log10_prefactor_per_second_at_250_C": 17.6, "log10_rate_constant_per_second": {"r²SCAN+rVV10": [10.1, 11.5, 12.5], "rev-vdW-DF2": [11.4, 12.6, "at once"], "optB88-vdW": [7.8, 9.7, 10.9], "HSE06-D3(BJ)": [9.2, 10.8, 11.9], "ωB97M-V": [9.3, 10.9, 11.9], "spread": [3.6, 2.9, null]}}}, "fastest_reaction_by_r²SCAN+rVV10_at_250_C": {"equation": "O–H* + CoCp(CO)₂ → O–Co(CO)₂* + CpH", "sort": "exchange of its C₅H₅ with the face's O–H", "lengths_at_its_top_Å": {"O–H, parting": 1.38, "H–C, forming": 1.28, "Co–O, forming": 1.88}, "barrier_eV": {"r²SCAN+rVV10": 1.86, "rev-vdW-DF2": 1.75, "optB88-vdW": 1.74, "HSE06-D3(BJ)": 1.87, "ωB97M-V": 2.0, "spread": "0.26 eV (14%)"}, "top_eV": {"r²SCAN+rVV10": 1.12, "rev-vdW-DF2": 1.12, "optB88-vdW": 0.8, "HSE06-D3(BJ)": 1.05, "ωB97M-V": 1.19, "spread": "0.39 eV (35%)"}, "reaction_energy_with_the_by_product_in_the_gas_eV": {"r²SCAN+rVV10": 1.64, "rev-vdW-DF2": 1.52, "optB88-vdW": 1.27, "HSE06-D3(BJ)": 1.38, "ωB97M-V": 1.47, "spread": "0.37 eV (23%)"}, "desorption_barrier_of_the_by_product_eV": {"r²SCAN+rVV10": 0.84, "rev-vdW-DF2": 0.72, "optB88-vdW": 0.83, "HSE06-D3(BJ)": 0.71, "ωB97M-V": 0.82, "spread": "0.13 eV (15%)"}, "vibrations": "calculated", "log10_prefactor_per_second_at_250_C": 12.6}, "other_reactions": [{"equation": "CoCp(CO)₂ → Co(C₅H₅)(CO)* + CO", "r²SCAN+rVV10": {"top_eV": 1.21, "reaction_energy_with_the_by_product_in_the_gas_eV": 1.65}}]}}, "inhibitor_on_the_clean_surfaces": {"Cu(111)": {"cell": "0.88 nm², 64 atoms before the gas, 4×4 k-points and 540 eV", "whole_molecule": {"held_by": "no bond or hydrogen bond, going by distances", "shortest_distances_Å": {"its O to the face's Cu": 2.33}, "bader_charge_of_the_bound_molecule_e": -0.06, "binding_energy_eV": {"r²SCAN+rVV10": -0.81, "rev-vdW-DF2": -0.54, "optB88-vdW": -0.69, "spread": "0.27 eV (33%)"}, "vibrations": "calculated", "desorption": {"log10_prefactor_per_second_at_250_C": 16.5, "log10_rate_constant_per_second": {"r²SCAN+rVV10": [7.9, 9.5, 10.6], "rev-vdW-DF2": [11.1, 12.2, 12.8], "optB88-vdW": [9.3, 10.7, 11.6], "spread": [3.2, 2.7, 2.2]}}}, "fastest_reaction_by_r²SCAN+rVV10_at_250_C": {"equation": "Hacac → acac* + H*, by O–H scission", "doubts": ["Some of these results are doubtful; see the notes after them."], "sort": "scission of its O–H bond", "lengths_at_its_top_Å": {"O–H, parting": 1.39}, "bader_charge_of_the_gas's_atoms_at_its_end_e": -1.04, "barrier_eV": {"r²SCAN+rVV10": 1.0, "rev-vdW-DF2": 1.08, "optB88-vdW": 1.11, "spread": "0.11 eV (11%)"}, "top_eV": {"r²SCAN+rVV10": 0.19, "rev-vdW-DF2": 0.54, "optB88-vdW": 0.42, "spread": "0.35 eV (184%)"}, "reaction_energy_eV": {"r²SCAN+rVV10": -1.01, "rev-vdW-DF2": -0.4, "optB88-vdW": -0.54, "spread": "0.61 eV (60%)"}, "vibrations": "calculated", "log10_prefactor_per_second_at_250_C": 12.7, "notes_on_the_results": {"doubts": ["By r²SCAN+rVV10 at 250 °C its H could return within a second, so its rate holds only if that H is carried off.", "Its reaction energy is that of a lower form of the product, to which no way was calculated."]}}, "log10_rate_of_the_fastest_reaction_per_site_per_second": {"r²SCAN+rVV10": [0.5, 0.6, 0.8], "rev-vdW-DF2": [-3.7, -2.8, -2.1], "optB88-vdW": [-2.2, -1.6, -1.1], "spread": [4.2, 3.4, 2.9]}, "other_reactions": [{"equation": "Hacac → C₅H₇O₂* + H*, by C–H scission", "r²SCAN+rVV10": {"top_eV": 0.07, "reaction_energy_eV": -0.78}}]}, "SiOCH": {"cell": "1.45 nm², 109 atoms before the gas, 1×1 k-points and 540 eV", "whole_molecule": {"held_by": "1 hydrogen bond between its O and the face's H", "shortest_distances_Å": {"its O to the face's H": 1.67}, "bader_charge_of_the_bound_molecule_e": 0.04, "binding_energy_eV": {"r²SCAN+rVV10": -0.84, "rev-vdW-DF2": -0.79, "optB88-vdW": -1.01, "HSE06-D3(BJ)": -0.89, "ωB97M-V": -0.87, "spread": "0.22 eV (26%)"}, "vibrations": "calculated", "desorption": {"log10_prefactor_per_second_at_250_C": 17.5, "log10_rate_constant_per_second": {"r²SCAN+rVV10": [8.8, 10.5, 11.6], "rev-vdW-DF2": [9.4, 11.0, 12.0], "optB88-vdW": [6.8, 8.9, 10.3], "HSE06-D3(BJ)": [8.2, 10.0, 11.2], "ωB97M-V": [8.5, 10.2, 11.4], "spread": [2.6, 2.1, 1.7]}}}, "fastest_reaction_by_r²SCAN+rVV10_at_250_C": {"equation": "OH* + Hacac → acac* + H₂O", "doubts": ["Its top is the highest structure on the lowest way through all that DFT's search calculated, and may be no true saddle.", "Some of these results are doubtful; see the notes after them."], "sort": "condensation of its O–H with the face's O–H group", "lengths_at_its_top_Å": {"O–H, parting": 2.33, "Si–O, parting": 2.37, "H–O, forming": 0.98, "Si–O, forming": 1.65}, "barrier_eV": {"r²SCAN+rVV10": 1.14, "rev-vdW-DF2": 1.24, "optB88-vdW": 1.19, "HSE06-D3(BJ)": 1.22, "ωB97M-V": 1.07, "spread": "0.17 eV (15%)"}, "top_eV": {"r²SCAN+rVV10": 0.29, "rev-vdW-DF2": 0.45, "optB88-vdW": 0.18, "HSE06-D3(BJ)": 0.33, "ωB97M-V": 0.2, "spread": "0.27 eV (93%)"}, "reaction_energy_with_the_by_product_in_the_gas_eV": {"r²SCAN+rVV10": 0.31, "rev-vdW-DF2": 0.36, "optB88-vdW": 0.1, "HSE06-D3(BJ)": 0.22, "ωB97M-V": 0.09, "spread": "0.27 eV (87%)"}, "the_same_with_the_product_settled_to_a_lower_form_which_the_rates_do_not_use_eV": {"r²SCAN+rVV10": 0.0, "rev-vdW-DF2": 0.05, "optB88-vdW": -0.13, "HSE06-D3(BJ)": -0.03, "ωB97M-V": -0.12, "spread": "0.18 eV"}, "desorption_barrier_of_the_by_product_eV": {"r²SCAN+rVV10": 0.28, "rev-vdW-DF2": 0.21, "optB88-vdW": 0.26, "HSE06-D3(BJ)": 0.23, "ωB97M-V": 0.26, "spread": "0.07 eV (25%)"}, "vibrations": "calculated", "log10_prefactor_per_second_at_250_C": 11.7, "notes_on_the_results": {"doubts": ["An approximate top stands in for its transition state, so its rate is rough."]}}, "log10_rate_of_the_fastest_reaction_per_site_per_second": {"r²SCAN+rVV10": [-5.6, -4.7, -4.0], "rev-vdW-DF2": [-7.5, -6.2, -5.3], "optB88-vdW": [-4.3, -3.6, -3.1], "HSE06-D3(BJ)": [-6.1, -5.0, -4.3], "ωB97M-V": [-4.4, -3.7, -3.2], "spread": [3.2, 2.6, 2.2]}, "other_reactions": [{"equation": "Hacac → acac* + H*, by O–H scission, opening one of the face's Si–O bonds", "r²SCAN+rVV10": {"top_eV": 0.83, "reaction_energy_eV": -1.02}, "notes_on_the_results": {"doubts": ["A path with a saddle 0.10 eV lower was passed over, for its poorer product or its other stages."]}}]}}, "inhibitor_layers": {"Cu(111)": {"form": "a layer of C₅H₇O₂ from Hacac, held by O–Cu bonds (Hacac → C₅H₇O₂* + ½ H₂)", "molecules_in_the_cell": 4, "molecules_per_nm2": 2.7, "height_Å": 4.5, "bonds_to_the_face": {"O–Cu": {"for_each_molecule": 3.8, "mean_Å": 2.13}}, "share_of_the_face_hidden_from_above": 0.86, "widest_opening_from_above_Å": 1.4, "widest_opening_with_one_missing_Å": 4.9, "energy_of_adding_the_first_eV": {"r²SCAN+rVV10": -0.77, "rev-vdW-DF2": -0.24, "optB88-vdW": -0.4, "spread": "0.53 eV (69%)"}, "loss_by_H₂": {"equation": "C₅H₇O₂* + H₂ → Hacac + H*", "top_eV": {"r²SCAN+rVV10": 0.47, "rev-vdW-DF2": 0.52, "optB88-vdW": 0.58, "spread": "0.11 eV (23%)"}, "reaction_energy_with_the_by_product_in_the_gas_eV": {"r²SCAN+rVV10": 0.6, "rev-vdW-DF2": 0.32, "optB88-vdW": 0.67, "spread": "0.35 eV (58%)"}, "vibrations": "calculated", "log10_rate_per_molecule_per_second": {"r²SCAN+rVV10": [-2.1, -1.0, -0.3], "rev-vdW-DF2": [-2.7, -1.5, -0.7], "optB88-vdW": [-3.4, -2.1, -1.2], "spread": [1.3, 1.1, 0.9]}, "notes_on_the_results": {"doubts": ["This is of H₂'s binding. No bound state of the whole molecule was found."]}}}, "SiOCH": {"form": "a layer of C₅H₇O₂ from Hacac, held by O–Si bonds, in place of some of the face's OH (Hacac + OH* → C₅H₇O₂* + H₂O)", "doubts": ["Some of these results are doubtful; see the notes after them."], "molecules_in_the_cell": 1, "molecules_per_nm2": 0.7, "height_Å": 2.1, "bonds_to_the_face": {"O–Si": {"for_each_molecule": 2.0, "mean_Å": 1.8}}, "share_of_the_face_hidden_from_above": 0.25, "widest_opening_from_above_Å": 8.6, "face's_protons_left_in_the_cell": {"O–H": 1}, "energy_of_adding_the_first_eV": {"r²SCAN+rVV10": 0.0, "rev-vdW-DF2": 0.04, "optB88-vdW": -0.14, "HSE06-D3(BJ)": -0.03, "ωB97M-V": -0.12, "spread": "0.18 eV"}, "notes_on_the_results": {"doubts": ["By r²SCAN+rVV10 this form wouldn't be taken up in 100 s at 100 Pa and then stay for a second, between 100 and 300 °C, so the layer may not form.", "The layer that we call full hides 25% of the face, not counting the face's own groups, and has an opening 8.6 Å wide. Molecules in another form might fill that."]}}}, "precursor_on_a_full_layer": {"Cu(111)": {"cell": "1.48 nm², with 164 atoms in the slab and its layer, 2×2 k-points and a cutoff of 540 eV", "doubts": ["Some of these results are doubtful; see the notes after them."], "not_searched": ["The clean face's reaction CoCp(CO)₂ → C₇H₄CoO₂* + H*, by C–H scission wasn't searched here.", "The products of scission of its Co–C₅H₅ bond didn't keep their bonds as DFT relaxed them."], "whole_molecule": {"held_by": "bonding of its C to the face's Cu and bonding of its Co to the face's Cu", "shortest_distances_Å": {"its Co to the face's Cu": 2.54, "its C to the face's Cu": 1.94}, "height_of_its_Co_above_the_undisturbed_layer's_highest_heavy_atom_Å": -1.4, "bader_charge_of_the_bound_molecule_e": -0.53, "binding_energy_eV": {"r²SCAN+rVV10": -0.75, "rev-vdW-DF2": -0.32, "optB88-vdW": -0.5, "spread": "0.43 eV (57%)"}, "vibrations": "estimated", "desorption": {"log10_prefactor_per_second_at_250_C": 19.0, "log10_rate_constant_per_second": {"r²SCAN+rVV10": [10.9, 12.5, "at once"], "rev-vdW-DF2": ["at once", "at once", "at once"], "optB88-vdW": ["at once", "at once", "at once"]}}}, "fastest_reaction_by_r²SCAN+rVV10_at_250_C": {"equation": "CoCp(CO)₂ → Co(C₅H₅)(CO)* + CO*", "doubts": ["Some of these results are doubtful; see the notes after them."], "sort": "scission of its Co–CO bond", "lengths_at_its_top_Å": {"Co–C, parting": 2.29}, "barrier_eV": {"r²SCAN+rVV10": 0.21, "rev-vdW-DF2": 0.3, "optB88-vdW": 0.34, "spread": "0.13 eV (62%)"}, "top_eV": {"r²SCAN+rVV10": -0.55, "rev-vdW-DF2": -0.02, "optB88-vdW": -0.16, "spread": "0.53 eV (96%)"}, "reaction_energy_eV": {"r²SCAN+rVV10": -0.93, "rev-vdW-DF2": -0.34, "optB88-vdW": -0.48, "spread": "0.59 eV (63%)"}, "vibrations": "estimated", "log10_prefactor_per_second_at_250_C": 12.5, "notes_on_the_results": {"doubts": ["By r²SCAN+rVV10 at 250 °C its product mostly falls back, so its rate rests on the assumed further step, and would be higher if that is quicker.", "Its own way in had a hump, which isn't counted, since in the learned potential another pose gets to the face more easily. No path between the two was searched.", "The search moved inhibitors by up to 3.1 Å across the face, and the energies include that. No barrier to those moves was calculated, so the layer may block more than this shows."]}}, "other_reactions": [{"equation": "[C₅H₇O₂]* + CoCp(CO)₂ → [C₅H₇O₂]Co(C₅H₅)(CO)* + CO, where the inhibitor's group is in square brackets", "r²SCAN+rVV10": {"reaction_energy_with_the_by_product_in_the_gas_eV": 1.67}, "notes_on_the_results": {"doubts": ["It rises to its products, with no saddle."]}}], "notes_on_the_results": {"doubts": ["The search moved inhibitors by up to 4.3 Å across the face, and the energies include that. No barrier to those moves was calculated, so the layer may block more than this shows."]}}, "SiOCH": "It wasn't calculated, since this layer isn't shown to stay at any of these temperatures, by any of the methods."}, "precursor_on_a_layer_with_one_molecule_missing": {"Cu(111)": {"cell": "1.48 nm², with 150 atoms in the slab and its layer, 2×2 k-points and a cutoff of 540 eV", "doubts": ["Some of these results are doubtful; see the notes after them."], "not_searched": ["No further reaction was searched, since in the learned potential the precursor reacts freely with the face itself."], "whole_molecule": {"held_by": "bonding of its C to the face's Cu and bonding of its Co to the face's Cu", "shortest_distances_Å": {"its Co to the face's Cu": 2.55, "its C to the face's Cu": 2.0}, "height_of_its_Co_above_the_undisturbed_layer's_highest_heavy_atom_Å": -1.3, "bader_charge_of_the_bound_molecule_e": -0.44, "binding_energy_eV": {"r²SCAN+rVV10": -1.25, "rev-vdW-DF2": -0.87, "optB88-vdW": -1.02, "spread": "0.38 eV (30%)"}, "vibrations": "estimated", "desorption": {"log10_prefactor_per_second_at_250_C": 18.2, "log10_rate_constant_per_second": {"r²SCAN+rVV10": [4.2, 6.9, 8.7], "rev-vdW-DF2": [8.6, 10.5, 11.7], "optB88-vdW": [6.8, 9.0, 10.5], "spread": [4.4, 3.6, 3.0]}}}, "fastest_reaction_by_r²SCAN+rVV10_at_250_C": {"equation": "CoCp(CO)₂ → Co(C₅H₅)(CO)* + CO*", "doubts": ["Some of these results are doubtful; see the notes after them."], "sort": "scission of its Co–CO bond", "lengths_at_its_top_Å": {"Co–C, parting": 2.39}, "barrier_eV": {"r²SCAN+rVV10": 0.23, "rev-vdW-DF2": 0.25, "optB88-vdW": 0.28, "spread": "0.05 eV (22%)"}, "top_eV": {"r²SCAN+rVV10": -1.02, "rev-vdW-DF2": -0.62, "optB88-vdW": -0.75, "spread": "0.40 eV (39%)"}, "reaction_energy_eV": {"r²SCAN+rVV10": -1.45, "rev-vdW-DF2": -0.93, "optB88-vdW": -1.04, "spread": "0.52 eV (36%)"}, "vibrations": "estimated", "log10_prefactor_per_second_at_250_C": 12.6, "notes_on_the_results": {"doubts": ["By r²SCAN+rVV10 at 250 °C its product mostly falls back, so its rate rests on the assumed further step, and would be higher if that is quicker, as when its parts move apart on the metal or one of them desorbs.", "Its saddle wasn't followed down to the reactants and the products.", "The search moved inhibitors by up to 2.6 Å across the face, and the energies include that. No barrier to those moves was calculated, so the layer may block more than this shows."]}}, "notes_on_the_results": {"doubts": ["The search moved inhibitors by up to 1.9 Å across the face, and the energies include that. No barrier to those moves was calculated, so the layer may block more than this shows."]}}, "SiOCH": "It wasn't calculated, since this layer isn't shown to stay at any of these temperatures, by any of the methods."}, "comparison": {"about": "These are calculated steps on ideal slabs, and no forecast of whether or where a film grows, even where the methods agree. A rule that we built on such steps called 22 of 50 published cases of selective deposition rightly (44%), where always saying “no selectivity” gets 25. What follows comes from the same states as the rates above. The precursor's uptake is how often an empty site gains it for at least a second. Where the bound molecule stays that long, every collision is assumed to count, less any that a calculated saddle before that state turns back. Otherwise it's the collisions times the chance of its likeliest reaction that leaves its central atom there. It has a range where a product can fall back or carry that atom off, or where the whole molecule, if it ignored its neighbours, would fill most sites but leaves within a second, as the further step that uses that state up takes a second or no time. Where r²SCAN+rVV10 has a by-product leave within that second, its calculated exit is the further step, and gives no range. By our own criterion the inhibitor stays where a lone molecule takes the layer's form within 100 s at 100 Pa, and then can't return to the gas within a second. A form that loses an H to a metal, or an acidic one to a bare metallic nitride's N or a metal's adsorbed O (whose hop to the metal is assumed), stays instead unless it's over 0.2 eV uphill in free energy, with that H adsorbed or gone as H₂ at 0.1 Pa, and always where we lack the H's energy. The layer is then taken to be complete, unless heat removes one of its molecules, or takes one over the top of a scission on a metal (other than a β hydrogen's), within a second, which may only thin it, and the precursor then has no rate. Nor has it where a form that wouldn't last crosses such a top, or loses one of two fragments other than H, sooner than it returns to the gas. Otherwise, where no form stays the surface is taken to be clean, though a few molecules may still break there, and where only another form does, whose layer wasn't calculated, the precursor has no rate. A layer is full by our own cut-off on what a further molecule gains, and a missing molecule's site is as it was before the inhibitor came. Further bonds, cross-links and reactions of a molecule's leftover ligands are left out, and only a few sorts of loss were searched. A form that has given off a by-product is assumed not to return, though on a hydroxylated oxide it might, by taking a neighbouring OH's proton.", "the_inhibitor's_fate": {"Cu(111)": {"note": "These leave out its decomposition, which has no calculated rate.", "r²SCAN+rVV10": ["stays unless it decomposes", "stays unless it decomposes", "stays unless it decomposes"], "rev-vdW-DF2": ["doesn't stay", "doesn't stay", "doesn't stay"], "optB88-vdW": ["reacts too slowly to stay", "stays only if its by-product can't return", "doesn't stay"]}, "SiOCH": {"r²SCAN+rVV10": ["reacts too slowly to stay", "reacts too slowly to stay", "reacts too slowly to stay"], "rev-vdW-DF2": ["reacts too slowly to stay", "reacts too slowly to stay", "reacts too slowly to stay"], "optB88-vdW": ["reacts too slowly to stay", "reacts too slowly to stay", "reacts too slowly to stay"], "HSE06-D3(BJ)": ["reacts too slowly to stay", "reacts too slowly to stay", "reacts too slowly to stay"], "ωB97M-V": ["reacts too slowly to stay", "reacts too slowly to stay", "reacts too slowly to stay"]}}, "log10_of_the_precursor's_uptake_on_Cu(111)_over_that_on_SiOCH": {"without the inhibitor": {"r²SCAN+rVV10": [19.3, "13.3 to 15.9", "11.0 to 13.9"], "rev-vdW-DF2": ["13.1 to 18.3", "8.1 to 15.5", "6.9 to 13.4"], "optB88-vdW": ["10.1 to 15.0", "5.3 to 12.6", "3.9 to 11.0"], "spread": [9.2, 8.0, 7.1]}}, "at_250_C": {"the inhibitor": "By r²SCAN+rVV10, on Cu(111) the inhibitor stays unless it decomposes, and on SiOCH it reacts too slowly to stay. On Cu(111) the layer's form lasts only if the H that it loses is carried off. On Cu(111) H₂ removes a better-held molecule of the layer in about 10^1 s (C₅H₇O₂* + H₂ → Hacac + H*, +0.6 eV). What that leaves can differ from the calculated gap. On Cu(111) no rate is given for the layer's loss by heat. On SiOCH the inhibitor would react in about 10^4.7 s, so a longer dose or a slightly lower barrier would leave some of it. On SiOCH the inhibitor's own barrier is rough, as its top is no saddle. By rev-vdW-DF2, on Cu(111) it doesn't stay.", "without the inhibitor": "By r²SCAN+rVV10, on Cu(111) the precursor is taken up by reacting (CoCp(CO)₂ → C₇H₄CoO₂* + H*, by C–H scission), at about 10^2 s⁻¹, or at about 10^4 s⁻¹ if the product of another path (CoCp(CO)₂ → Co(C₅H₅)(CO)* + CO*), which can fall back, is used up at once. On Cu(111) that holds only if the H that it loses doesn't return. On SiOCH the precursor is taken up by reacting (O–H* + CoCp(CO)₂ → O–Co(CO)₂* + CpH), at under 10^-10 s⁻¹. Its calculated uptake is at least tenfold faster on Cu(111) by all 3 methods."}}, "run_times": {"about": "Measured hours of all the calculations that this pair draws on, most of which other records share. A card is a GPU.", "programs": ["dft", "dft", "PET-MAD-S 1.6.0", "dft-python", "simple-dftd3 1.7"], "r²SCAN+rVV10": {"core_hours": 2468.13}, "rev-vdW-DF2": {"core_hours": 165.66}, "optB88-vdW": {"core_hours": 178.94}, "HSE06-D3(BJ)": {"core_hours": 27.61, "card_hours": 0.06}, "ωB97M-V": {"core_hours": 263.69, "card_hours": 0.13}, "searches, and other runs": {"core_hours": 674.96, "card_hours": 0.27}}}